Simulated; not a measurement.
{"formula": "Ba2TbNbO6", "space_group": "I4/m", "property": "the electronic and static permittivities, Born charges and optical vibrations at Γ", "method": {"name": "the dielectric response, starting from the crystal as relaxed in r²SCAN+D4", "program": "our DFT code", "run_in": "r²SCAN+D4", "as_run": ["Our DFT code calculated the response to a field by perturbation theory in r²SCAN, and the vibrations at Γ from displacements in r²SCAN+D4, for the relaxed crystal."], "by_quantity": ["birefringence: r²SCAN, of the electrons alone, at long wavelengths; in size", "electronic permittivity: r²SCAN", "refractive index: r²SCAN, of the electrons alone, at long wavelengths"], "in_general": "Perturbation theory gives the electronic permittivity and, except in most magnets, the Born charges. Where it can't take the ground state's functional, another stands in. Harmonic vibrations give the ions' part. Against measurements, r²SCAN's electronic permittivity was typically 5% off (HSE06's 2%), at worst 31% high or 66% low, and the top frequency 3%. Across 120 crystals, r²SCAN's static permittivity was typically 4% off below 20, and 21% above. Our DFT code gives the electrons' response and force constants. A repeat uses VASP. Our own scripts take slopes where runs give only forces or Berry phases, impose symmetry and sum rules, find the modes, and apply Gonze and Lee's formulas.", "caveats": ["Our PAW files hold the 4f electrons of Tb in the core, as those of a trivalent ion, so its 4f moments and levels are left out unless a method treats that shell by name."]}, "notes": ["Our DFT code calculated the response to a field by perturbation theory in r²SCAN, and the vibrations at Γ from displacements in r²SCAN+D4, for the relaxed crystal."], "structure": {"cell": {"a": 5.962, "c": 8.505}, "sites": [["Ba", "4d", 0, 0.5, 0.25], ["Tb", "2a", 0, 0, 0], ["Nb", "2b", 0, 0, 0.5], ["O", "4e", 0, 0, 0.265], ["O", "8h", 0.2331, 0.2977, 0]], "relaxed_in": "r²SCAN+D4", "starting_structure": "a measured one from the Crystallography Open Database"}, "values": {"electronic_permittivity": "4.47 (in r²SCAN)", "static_permittivity": 41.9, "refractive_index": "2.114 (in r²SCAN)", "birefringence": "0.014 (in r²SCAN)", "lowest_optical_vibration_at_Γ_in_cm⁻¹": 27, "highest_vibration_at_Γ_without_the_longitudinal_shift_in_cm⁻¹": 801, "highest_vibration_at_Γ_with_the_longitudinal_shift_in_cm⁻¹": 801}, "notes_on_the_results": {"notes": ["Electronic permittivity ε∞, with the ions held: 4.45 in the plane of a and b and 4.51 along c, with a mean of 4.47. Well below the gap and above the vibrations, the mean gives a refractive index of 2.114, and the birefringence is 0.014, with the higher index for a field along c.", "Born charges in e, as means over directions: Ba +2.71, Tb +4.87, Nb +6.85, O1 −2.85 (principal values −4.71, −1.92 and −1.92), O2 −2.86 (principal values −4.67, −1.99 and −1.93).", "Static permittivity, with the ions free and the cell held: 43.5 in the plane of a and b and 38.6 along c, with a mean of 41.9. Of the 37.4 that the ions add to the mean, 12.0 comes from the vibration at 104 cm⁻¹ (kinetic energy 52% Ba and 31% O), 9.50 from that at 162 cm⁻¹ (49% Tb and 46% O) and 6.12 from that at 170 cm⁻¹ (50% O and 49% Tb). The polar vibrations' mean frequency, weighted by what each adds and taken over inverse squares, is 136 cm⁻¹.", "Optical vibrations at Γ, without the longitudinal shift, run from 27 to 801 cm⁻¹, and number 27. The lowest one's kinetic energy is 96% O, and the highest one's 100% O. With the field that a long polar wave brings, the polar vibrations reach 695 cm⁻¹ at most, so the highest frequency is still the 801 of one that isn't polar."]}, "run_times": {"this_calculation": ["Our DFT code, r²SCAN+D4 finite-difference Γ-point phonons with their ground state (10 atoms, 4×4×4 k-mesh): 65 s on 16 vCPUs (Intel Xeon).", "Our DFT code, r²SCAN DFPT permittivity and Born charges with their ground state (10 atoms, 4×4×4 k-mesh, 4×4×4 k-mesh for the field's response in a reduced basis, 288-point k-mesh for the sum of the electric susceptibility): 37 s on 16 vCPUs (AMD EPYC).", "Together these used 27 vCPU-minutes."]}}